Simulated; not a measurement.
{"formula": "BaFeAsO", "space_group": "P4/nmm", "property": "magnetic moments under pressure", "method": {"name": "r²SCAN, from cells of slightly less and more volume with the shape and atoms relaxed, at 0 K", "program": "dft", "known_error": "In our tests of r²SCAN on three strongly magnetic metals, the net moment's fall with pressure was within 12% of the measured one in two of them, but three times too small in YFe₂, and in 29 crystals whose d ln m/d ln V was 1 or more, another meta-GGA found no magnetic order in half, and typically differed by a factor of two in the rest."}, "notes": ["The remaining notes are on the crystal's structure and ground state.", "In square sheets of Fe in tetrahedra, r²SCAN gives moments that are too large, and often a gap. Real crystals with such sheets are mostly metals, with smaller moments or, as in FeSe and LiFeAs, no magnetic order.", "r²SCAN can give a metal moments that are too large, or that the real one lacks, and can choose the wrong order."], "caution": "Some of these results are doubtful; see the notes after them.", "values": {"log_moment_slope_with_log_volume": 0.17, "hydrostatic_bulk_modulus_GPa": 25.1}, "structure": {"origin_choice": 2, "cell": {"a": 4.178, "c": 10.328}, "sites": [["Ba", "2c", 0.25, 0.25, 0.3687], ["Fe", "2a", 0.75, 0.25, 0], ["As", "2c", 0.25, 0.25, 0.8785], ["O", "2b", 0.75, 0.25, 0.5]], "relaxed_in": "r²SCAN", "starting_structure": "a calculated one from the Open Quantum Materials Database"}, "ground_state": {"method": "r²SCAN", "program": "dft", "energy_above_hull_meV_per_atom": 289, "magnetic_order": "ferrimagnetic"}, "notes_on_the_results": {"notes": ["With 2% less and more volume (steps of 0.02 in ln V), and the shape and atoms relaxed, in the same magnetic order, the pressure changes by +0.54 and −0.46 GPa, which is a bulk modulus of 25.1 GPa. Each 1% of volume changes a by 0.16% and c by 0.67%.", "The integral of the spin density's size, which is 0.91 μB per atom, changes by −0.37% when squeezed and by +0.30% when stretched, so d ln m/d ln V is 0.17. The net moment changes by +0.007 and −0.008 μB per formula unit.", "Its elastic constants didn't settle whether the structure is mechanically stable, and these results are for it with its symmetry kept."]}, "run_times": {"this_property": ["r²SCAN relaxation in a fixed cell, 5 runs (8 atoms, 486 k-points, spin-polarised): from 15 s (1 step) to 42 s (3 steps) on 16 vCPUs, summing to 2.2 min."]}}